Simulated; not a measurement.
{"formula": "C13H13NOS", "space_group": "Pc", "property": "band gap", "method": {"name": "HSE06, without phonons or spin–orbit coupling, but for the values that name the coupling", "program": "dft", "known_error": "In our tests on crystals of molecules or rare-gas atoms, HSE06's gap was 2 to 4.6 eV narrower than our G₀W₀'s and 3.8 narrower than one measured band gap, though 0.3 above one edge of absorption."}, "notes": ["Coordinates of k are in the reciprocal axes of the conventional cell."], "values": {"band_gap_eV": 4.3, "gap_type": "indirect, but nearly direct", "valence_top_at": "zone-boundary point k = (0, 0.5, 0)", "conduction_bottom_at": "Γ", "least_direct_gap_eV": 4.33, "least_direct_gap_at": "Γ", "band_gap_with_spin_orbit_eV": 4.3}, "structure": {"cell": {"a": 13.699, "b": 5.107, "c": 8.086, "beta": 106.77}, "sites": [["C", "2a", 0, 0.0333, 0], ["C", "2a", 0.0103, 0.4164, 0.8349], ["C", "2a", 0.0579, 0.199, 0.9288], ["C", "2a", 0.1691, 0.1502, 0.9573], ["C", "2a", 0.3669, 0.2925, 0.1467], ["C", "2a", 0.4144, 0.4672, 0.0619], ["C", "2a", 0.423, 0.0833, 0.238], ["C", "2a", 0.516, 0.4359, 0.0685], ["C", "2a", 0.5247, 0.0518, 0.2455], ["C", "2a", 0.5723, 0.2286, 0.1619], ["C", "2a", 0.8511, 0.2987, 0.8846], ["C", "2a", 0.8972, 0.0805, 0.9784], ["C", "2a", 0.9077, 0.4655, 0.8116], ["H", "2a", 0.0354, 0.1373, 0.5723], ["H", "2a", 0.054, 0.4502, 0.2791], ["H", "2a", 0.1887, 0.0557, 0.4848], ["H", "2a", 0.1941, 0.213, 0.847], ["H", "2a", 0.3714, 0.3689, 0.4923], ["H", "2a", 0.3871, 0.0551, 0.8041], ["H", "2a", 0.552, 0.4249, 0.5028], ["H", "2a", 0.5676, 0.1124, 0.815], ["H", "2a", 0.6964, 0.2529, 0.0702], ["H", "2a", 0.7062, 0.0312, 0.2268], ["H", "2a", 0.7288, 0.5134, 0.8044], ["H", "2a", 0.8533, 0.0514, 0.5347], ["H", "2a", 0.8725, 0.3642, 0.2392], ["O", "2a", 0.7498, 0.3431, 0.866], ["N", "2a", 0.6773, 0.2082, 0.1798], ["S", "2a", 0.239, 0.3467, 0.145]], "relaxed_in": "r²SCAN+rVV10", "starting_structure": "a measured one from the Crystallography Open Database"}, "ground_state": {"method": "r²SCAN+rVV10", "program": "dft", "energy_above_hull_meV_per_atom": 157, "band_gap_eV": 3.33, "magnetic_order": "none"}, "notes_on_the_results": {"notes": ["Spin–orbit coupling doesn't change the gap in r²SCAN on this structure, and so is taken not to change HSE06's."]}, "run_times": {"this_property": ["HSE06 single point with band energies (58 atoms, 12 k-points, bands at 8 k-points): 85 s on 16 vCPUs (Intel Xeon).", "r²SCAN single point, 2 runs (58 atoms): 13 s (18 k-points) and 41 s (80 k-points) on 16 vCPUs (Intel Xeon).", "r²SCAN single point with band energies, 2 runs (58 atoms, 18 k-points): 25 s (bands at 21 k-points) and 49 s (bands at 54 k-points) on 16 vCPUs (Intel Xeon).", "r²SCAN+SOC single point with band energies (58 atoms, 18 k-points, with a search for the band edges over many further k-points): 2.7 min on 16 vCPUs (Intel Xeon).", "Together these used 99 vCPU-minutes.", "Of these, the runs added for a study of the band edges with spin–orbit coupling (methods run: r²SCAN, r²SCAN+SOC) used 77 vCPU-minutes.", "A calculation may also rest on runs that weren't added for it."]}}